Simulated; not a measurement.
{"formula": "Ce11O20", "space_group": "P-1", "property": "magnetic moments under pressure", "method": {"name": "r²SCAN+U (U = 1 eV on Ce), from cells of slightly less and more volume with the shape and atoms relaxed, at 0 K", "program": "dft", "known_error": "In our tests of r²SCAN on three strongly magnetic metals, the net moment's fall with pressure was within 12% of the measured one in two of them, but three times too small in YFe₂, and in 29 crystals whose d ln m/d ln V was 1 or more, another meta-GGA found no magnetic order in half, and typically differed by a factor of two in the rest."}, "notes": ["The remaining notes are on the crystal's structure and ground state.", "r²SCAN+U can choose the wrong magnetic order, or give one to a crystal that really has none."], "caution": "Some of these results are doubtful; see the notes after them.", "values": {"log_moment_slope_with_log_volume": 0.16, "hydrostatic_bulk_modulus_GPa": 162}, "structure": {"cell": {"a": 6.729, "b": 6.775, "c": 10.276, "alpha": 96.04, "beta": 89.91, "gamma": 99.73}, "sites": [["Ce", "1a", 0, 0, 0], ["Ce", "2i", 0.1181, 0.5534, 0.1732], ["Ce", "2i", 0.1782, 0.1025, 0.3648], ["Ce", "2i", 0.2723, 0.6403, 0.5253], ["Ce", "2i", 0.3586, 0.1443, 0.7236], ["Ce", "2i", 0.472, 0.7363, 0.9181], ["O", "2i", 0.0471, 0.4291, 0.3714], ["O", "2i", 0.041, 0.1611, 0.7979], ["O", "2i", 0.1424, 0.6579, 0.9595], ["O", "2i", 0.1575, 0.9456, 0.5653], ["O", "2i", 0.2046, 0.2239, 0.1516], ["O", "2i", 0.3127, 0.7996, 0.3341], ["O", "2i", 0.3479, 0.0362, 0.9283], ["O", "2i", 0.3656, 0.3295, 0.5441], ["O", "2i", 0.4568, 0.8174, 0.7043], ["O", "2i", 0.4725, 0.5888, 0.127]], "relaxed_in": "r²SCAN+U (U = 1 eV on Ce)", "starting_structure": "a measured one from the Crystallography Open Database"}, "ground_state": {"method": "r²SCAN+U", "program": "dft", "energy_above_hull_meV_per_atom": 0, "magnetic_order": "ferromagnetic", "kind_of_order_is_decided_in_this_method": false}, "notes_on_the_results": {"notes": ["With 2% less and more volume (steps of 0.02 in ln V), and the shape and atoms relaxed, in the same magnetic order, the pressure changes by +3.38 and −3.09 GPa, which is a bulk modulus of 162 GPa. Each 1% of volume changes a by 0.33%, b by 0.35% and c by 0.32%, and the angles too.", "The integral of the spin density's size, which is 0.16 μB per atom, changes by −0.31% when squeezed and by +0.33% when stretched, so d ln m/d ln V is 0.16. The net moment doesn't change.", "Its elastic constants didn't settle whether the structure is mechanically stable, and these results are for it with its symmetry kept.", "The remaining notes are on the crystal's structure and ground state.", "One compound that might be among its lowest competing phases, Ce₁₆O₂₇ (from the Materials Project, space group P1, with 86 atoms in its primitive cell), went uncalculated, so the energy above the hull may be too low.", "The magnetic order is undecided, since the lowest states are too close to rank with confidence.", "The ground state's Fermi level lies about 0.2 eV above a gap of about 2.2 eV, with 4 electrons between them for every 31 atoms.", "The crystal comes out as a metal with its U, which suits insulators: a U favours moments, and an order of charges or orbitals that would open a gap can be missed."]}, "run_times": {"this_property": ["r²SCAN+U relaxation in a fixed cell, with its SCF unconverged, 10 runs (31 atoms, 216 k-points, spin-polarised): 6.7 to 64 min each on 32 vCPUs, summing to 2.7 h.", "r²SCAN+U relaxation in a fixed cell, 9 runs (31 atoms, 216 k-points, spin-polarised): from 60 min (3 steps) to 4.6 h (7 steps) on 32 vCPUs, summing to 23 h.", "Together these used 830 vCPU-hours."]}}